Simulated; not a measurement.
{"formula": "Rb2W3O9(TeO3)", "space_group": "P31c", "property": "vacancy", "of": {"defect": "Rb vacancy", "site": ["Rb", "2b", "1/3", "2/3", 0], "charge": 0}, "method": {"name": "r²SCAN supercell, relaxed in a fixed cell", "program": "dft", "known_error": "In 25 pure metals the vacancy's energy was 0.3 eV from the measured one on average and up to 1.1 eV off, and five vacancies other than O's in compounds with a gap were 0.2 to 1.1 eV too low; no alloy or metallic compound was checked, and of magnetic compounds only two oxides, whose O vacancies were 0.3 and 0.9 eV too high."}, "notes": ["It is in a supercell of 108 atoms that repeats every 12.7 Å.", "In the compound the chemical potential of Rb is at most its element's, and wherever it is lower, the vacancy costs less by as much.", "Only the neutral defect was calculated, though in a crystal with a gap a charged one may cost less.", "An element's sites are numbered in the order in which the structure lists them.", "The values leave out spin–orbit coupling.", "The remaining notes are on the crystal's structure and ground state.", "In a wide-gap oxide of Ti, V, Nb, Ta, Mo or W, the gap in r²SCAN is typically 0 to 15% below the measured edge of absorption, by our tests.", "With spin–orbit coupling a gap in r²SCAN is usually too narrow, so it needn't be nearer the real one than the gap without."], "caution": "Some of these results are doubtful; see the notes after them.", "structure": {"cell": {"a": 7.315, "c": 12.216}, "sites": [["Rb", "2b", "1/3", "2/3", 0], ["Rb", "2b", "1/3", "2/3", 0.3826], ["W", "6c", 0.1452, 0.339, 0.7137], ["Te", "2a", 0, 0, 0.4549], ["O", "6c", 0.0881, 0.5487, 0.7534], ["O", "6c", 0.1273, 0.248, 0.2033], ["O", "6c", 0.1322, 0.2616, 0.8811], ["O", "6c", 0.1941, 0.3932, 0.5743]], "relaxed_in": "r²SCAN", "starting_structure": "a measured one from the Crystallography Open Database"}, "values": {"formation_energy_with_its_atom_put_in_its_element_eV": 5.61, "the_same_with_no_atom_moved_eV": 5.85, "element_as": "bcc Rb (space group Im-3m)", "change_of_net_moment_muB": 1.0}, "ground_state": {"method": "r²SCAN", "program": "dft", "energy_above_hull_meV_per_atom": 0, "magnetic_order": "none"}, "notes_on_the_results": {"notes": ["Of the sites that DFT relaxed, the cheapest is Rb1.", "Relaxing moves the nearest atoms: 6 O by 0.07 Å outwards on average.", "The crystal's gap in r²SCAN is 3.22 eV, and the vacancy leaves 1.0 empty states about 0.1 eV above the valence band.", "Many real oxides, nitrides and halides trap a hole on one or two anions beside a cation's vacancy, and a functional without exact exchange tends to spread it. So such a vacancy's empty levels may lie much deeper in the gap, and nothing here shows that it is a shallow acceptor.", "A learned potential (PET-OMat) gave DFT its first guesses, and found no other low minimum by pushing the atoms around this vacancy. Also relaxed: Rb2, 0.26 eV higher (its largest move is Rb's 0.48 Å and its shortest new contact is O–Rb at 3.34 Å).", "The remaining notes are on the crystal's structure and ground state.", "The crystal's relaxation moved far from the starting structure.", "The ground state's band edges weren't searched for again with spin–orbit coupling, so its gap with that may be too wide."]}, "run_times": {"this_property": ["The learned potential PET-OMat, relaxations of a supercell with a vacancy (107 atoms, 2 defect positions): 4.9 min on 16 vCPUs (Intel Xeon).", "r²SCAN relaxation in a fixed cell, 7 runs (4 k-points): from 24 s (107 atoms, 6 steps) to 68 s (107 atoms, spin-polarised, 5 steps) on 16 vCPUs, summing to 4.3 min.", "r²SCAN single point, 9 runs (107 atoms, spin-polarised): from 22 s (4 k-points) to 65 s (16 k-points) on 16 vCPUs, summing to 5.3 min.", "r²SCAN single point, 2 runs (36 atoms): 18 s (12 k-points) and 42 s (48 k-points) on 4 vCPUs (Intel Xeon).", "Together these used 4.0 vCPU-hours.", "Its runs, timed or not, include those on the perfect crystal, but not any shared ones behind its element's energy."]}}